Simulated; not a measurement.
{"formula": "K2AtCl", "space_group": "R-3m", "property": "relaxed structure and formation energy", "method": {"name": "r²SCAN+rVV10", "program": "our DFT code", "known_error": "On compounds with a large volume per atom in our tests, it missed measured formation enthalpies by 0.06 eV per atom and volumes by 1.7% on average."}, "notes": ["A learned potential took the relaxation's first steps, and DFT finished it. No distortion of lower symmetry was looked for, except any that an order of spins or orbitals brings, so the crystal may be unstable against one.", "The values with spin–orbit coupling rest on a further run, with no atom moved. All the others leave it out. In our tests on six compounds, our DFT code and VASP differed by 0.01 eV per atom on average in the coupling's effect on the formation energy.", "The hull is built from a list of measured and predicted phases of these elements, in the same method. Most of those were relaxed by a learned potential and then loosely by DFT, which in a few left the potential's cell as it was.", "The formation energy is relative to bcc K, solid At₂ (a calculated form, as the solid has never been made) and Cl₂ molecules.", "Our list of phases has no other structure of this formula, so none was compared.", "Nearly all the compounds of At from which the hull is built are copies of like elements' compounds, so a missing competing phase is likelier than usual.", "Spin–orbit coupling, left out unless a result names it, is strong in At. In our r²SCAN tests it raised four astatides' formation energies by 0.2 eV per At atom, lowered KAtF₄'s by as much, and narrowed the astatides' gaps by up to 0.9 eV.", "Astatine has no stable isotope, so this crystal is radioactive.", "The gap in r²SCAN+rVV10 is typically 20 to 30% too narrow, by our tests.", "With spin–orbit coupling a gap in r²SCAN+rVV10 is usually too narrow, so it needn't be nearer the real one than the gap without."], "values": {"formation_energy_eV_per_atom": -1.863, "energy_above_hull_meV_per_atom": 26, "band_gap_eV": 3.54, "gap_is_direct": true, "least_direct_gap_eV": 3.54, "density_g_per_cm3": 3.57, "volume_Å3_per_atom": 37.64, "magnetic_order": "none", "formation_energy_with_spin_orbit_eV_per_atom": -1.804, "band_gap_with_spin_orbit_eV": 2.69, "least_direct_gap_with_spin_orbit_eV": 2.69, "dimensions_of_bonding": 3, "is_polar": false, "nearest_neighbours_Å": {"K–Cl": 3.19, "K–At": 3.53}, "neighbours": {"K": "3 Cl at 3.19 Å and 3 At at 3.53 Å [KCl₃At₃ octahedron, angles 84 to 95°]", "At": "6 K at 3.53 Å", "Cl": "6 K at 3.19 Å"}, "lowest_mixture_of_other_formulas": [{"formula": "KAt", "space_group": "Fm-3m", "share_of_atoms": 0.5, "formation_energy_eV_per_atom": -1.491, "structure_is_by_analogy": true}, {"formula": "KCl", "space_group": "Fm-3m", "share_of_atoms": 0.5, "formation_energy_eV_per_atom": -2.288, "structure_is_from": "the Materials Project"}], "energy_above_that_mixture_meV_per_atom": 26}, "structure": {"cell": {"a": 4.722, "c": 23.387}, "sites": [["K", "6c", 0, 0, 0.2376], ["At", "3a", 0, 0, 0], ["Cl", "3b", 0, 0, 0.5]], "relaxed_in": "r²SCAN+rVV10", "before_relaxation": {"source": "a guess, made by putting other elements into another crystal's structure, with its cell estimated from like compounds, by learned potentials and a fit to DFT's volumes", "space_group": "R-3m", "cell": {"a": 4.767, "c": 23.987}, "sites": [["K", "6c", 0, 0, 0.2355], ["At", "3a", 0, 0, 0], ["Cl", "3b", 0, 0, 0.5]]}}, "notes_on_the_results": {"notes": ["The relaxed crystal is itself among the listed phases, one built by analogy with a form of K₂ICl.", "No moments survive from a start with parallel spins.", "The band gap is direct, at Γ."]}, "run_times": {"relaxation_and_ground_state": ["The learned potential PET-MAD, first guess at the structure, which DFT may not use (4 atoms): 17 s on 4 vCPUs (Intel Xeon).", "Our DFT code, r²SCAN+rVV10 single point, 2 runs (4 atoms): 9 s (49 k-points) and 17 s (64 k-points, spin-polarised) on 4 vCPUs (Intel Xeon).", "Our DFT code, r²SCAN+rVV10 relaxation, 2 runs (4 atoms): 25 s (256 k-points, 2 steps) and 3.1 min (64 k-points, 22 steps) on 4 vCPUs (Intel Xeon).", "Our DFT code, r²SCAN+rVV10 single point with band energies, 2 runs (4 atoms, 64 k-points): 10 s (bands at 7 k-points) and 14 s (bands at 48 k-points) on 4 vCPUs (Intel Xeon).", "Our DFT code, r²SCAN+rVV10+SOC single point with band energies (4 atoms, 49 k-points, bands at 6 k-points): 31 s on 4 vCPUs (Intel Xeon).", "Our DFT code, r²SCAN+rVV10+SOC single point with band energies (4 atoms, 49 k-points, with a search for the band edges over many further k-points): 20 s on 16 vCPUs (Intel Xeon).", "Together these used 26 vCPU-minutes."]}}